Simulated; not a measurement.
{"formula": "UPtSn", "space_group": "P-62m", "property": "Mössbauer parameters", "of": {"nucleus": "119Sn"}, "method": {"name": "r²SCAN", "program": "dft", "known_error": "In our tests its isomer shifts missed 27 measured ones by 0.12 mm/s on average, and its splittings were typically a quarter off, and too large for tin(II)."}, "notes": ["The parameters are for atoms at rest. Velocities are for the γ ray of 23.87 keV. The splitting has the sign of eQVzz, for the excited level's tabulated quadrupole moment Q of −132 mb (Stone, IAEA, INDC(NDS)-0833, 2021).", "The hyperfine field rests on the calculated magnetic order, leaves out its orbital and dipolar parts, and isn't given as a value. At Sb in Pd₂MnSb it was 15% too large (Phys. Rev. C 13, OSTI 7362589).", "The isomer shift is against CaSnO₃ or SnO₂, from the density at the nucleus by a straight line that is fitted to the measured shifts of 27 sites. How well it ranks similar crystals hasn't been tested.", "Spin–orbit coupling is left out, which can move the gradients at and beside U, Pt and Sn. In our tests it moved some heavy elements' by next to nothing, and Bi's in Bi₂Se₃ by over half.", "The gradients are those of the magnetic state, whose order, uneven filling of the orbitals or slight distortion can give a site a gradient or an asymmetry that the structure's symmetry forbids.", "A range runs over a site's atoms, which the magnetic state makes differ.", "The remaining notes are on the crystal's structure and ground state.", "A partly filled 5f shell has several states in r²SCAN, and a calculation can end in one that is up to 0.1 eV per atom above the lowest, with another gap and another ranking of the magnetic orders. In our tests, r²SCAN's volumes for metals with moments on uranium ran from 4% too small to 7% too large.", "DFT can miss strong correlation in the 5f bands of uranium, so the real states at the Fermi level may be quite different.", "r²SCAN can give a metal moments that are too large, or that the real one lacks, and can choose the wrong order."], "caution": "The crystal's structure or ground state is in some doubt; see the notes after the results.", "structure": {"cell": {"a": 7.549, "c": 4.129}, "sites": [["U", "3f", 0.4081, 0, 0], ["Pt", "1a", 0, 0, 0], ["Pt", "2d", "1/3", "2/3", 0.5], ["Sn", "3g", 0.7468, 0, 0.5]], "relaxed_in": "r²SCAN", "starting_structure": "a calculated one from the Materials Project"}, "values": {"sites": {"Sn": {"isomer_shift_mm_per_s": 1.76, "quadrupole_splitting_mm_per_s": {"from": -0.7, "to": -0.61}, "Vzz_1e21_V_per_m2": {"from": 7.3, "to": 8.4}, "asymmetry": {"from": 0.07, "to": 0.18}, "Vzz_axis": "at right angles to c", "contact_hyperfine_field_T": null}}}, "ground_state": {"method": "r²SCAN", "program": "dft", "energy_above_hull_meV_per_atom": 16, "magnetic_order": "antiferromagnetic"}, "notes_on_the_results": {"notes": ["At Sn the calculation gives a contact hyperfine field of zero.", "By Löwdin's projections, Sn's valence shell holds 1.32 s and 2.77 p electrons, of which the p orbital along the axis of Vzz holds 0.85 electrons, and the two across it 0.96 each on average. These counts move charge from anions to cations, so they compare only between sites with like neighbours, and to about 0.03 electron. In our tests an imbalance of under 0.2 electron followed the gradient poorly. In a few test crystals an s electron was worth about +3.6 mm/s of shift, and a p electron −0.4.", "The remaining notes are on the crystal's structure and ground state.", "The crystal lies 16 meV per atom above another structure of this formula, a measured one (COD 1522661) in space group F-43m.", "The ground state's moments on uranium are the spins alone, without the orbital moments that spin–orbit coupling brings. The real moments on uranium, and their order, may be quite different, and in many such metals they vanish.", "In its magnetic order, a distortion shifts atoms by up to 0.04 Å, which is averaged out in the structure that is given.", "Spin–orbit coupling takes the ground state's density of states at the Fermi level from 0.52 to 0.70 per eV per atom. So large a change may come from a sharp peak, and is then unreliable."]}, "run_times": {"this_property": ["r²SCAN single point with electric field gradients, 2 runs (18 atoms, spin-polarised): 2.9 min (240 k-points) and 5.8 min (504 k-points) on 16 vCPUs (AMD EPYC).", "r²SCAN single point (18 atoms, 294 k-points, spin-polarised): 4.0 min on 16 vCPUs (AMD EPYC).", "Together these used 3.4 vCPU-hours."]}}